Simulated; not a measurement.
{"formula": "Rb2WF6", "space_group": "P-3m1", "property": "effective masses", "method": {"name": "r²SCAN+U without spin–orbit coupling or phonons, as the bare bands' conductivity masses, averaged over each edge's carriers at 300 K", "program": "The DFT code and BoltzTraP2 26.3.1"}, "notes": ["A carrier's mass is the harmonic mean over directions.", "The distance to the next band is the least at one k-point, among the states within 0.1 eV of the edge.", "A density-of-states mass is that of one band with both spins which would hold as many carriers.", "Spin–orbit coupling on its heavy atoms can change the masses markedly.", "The moments are held in their order, which a real crystal may have lost at 300 K. Another order, even of nearly the same energy, can halve or double a heavy mass.", "These masses can depend strongly on the U, and with the same U two codes differed by a quarter in one of our tests. Real carriers in such a crystal may hop as small polarons, which are left out.", "The remaining notes are on the crystal's structure and ground state.", "The gap in r²SCAN+U may be too narrow, but a U on Mo or W can also open a gap in a crystal that is really a metal.", "The magnetic orders were compared without spin–orbit coupling, which is strong on W, and can change which is lowest.", "r²SCAN+U can choose the wrong magnetic order, or give one to a crystal that really has none."], "caution": "Some of these results are doubtful; see the notes after them.", "values": {"electron_mass_mₑ": 12, "electron_masses_by_direction_mₑ": {"in the ab plane": 18, "along c": 7.5}, "electron_density_of_states_mass_mₑ": 5.9, "effective_density_of_conduction_states_at_300_K_per_cm3": 3.6e+20, "conduction_bottom_at": "Γ", "distance_to_the_next_conduction_band_of_its_spin_eV": 2.15, "distance_to_the_conduction_bottom_of_the_other_spin_eV": 0.88, "hole_mass_mₑ": 16, "hole_masses_by_direction_mₑ": {"in the ab plane": 13, "along c": 26}, "hole_density_of_states_mass_mₑ": 12, "effective_density_of_valence_states_at_300_K_per_cm3": 1.1e+21, "valence_top_at": "M", "distance_to_the_next_valence_band_of_its_spin_eV": 0.0, "distance_to_the_valence_top_of_the_other_spin_eV": "over 3"}, "structure": {"cell": {"a": 6.005, "c": 4.82}, "sites": [["Rb", "2d", "1/3", "2/3", 0.2978], ["W", "1a", 0, 0, 0], ["F", "6i", 0.1574, 0.8426, 0.7686]], "relaxed_in": "r²SCAN+U (U = 3 eV on W)", "starting_structure": "a calculated one, made by putting other elements into a structure from the Materials Project or the Crystallography Open Database and relaxing it with the learned potential PET-OMat"}, "ground_state": {"method": "r²SCAN+U", "program": "dft", "energy_above_hull_meV_per_atom": 0, "magnetic_order": "ferromagnetic", "kind_of_order_is_decided_in_this_method": false}, "notes_on_the_results": {"notes": ["Holes, whose edge lies at M: 13.1 mₑ in the ab plane and 25.9 along c, with a harmonic mean of 15.7. Their density-of-states mass, that of one band with both spins which would hold as many carriers as all their valleys do, is 12.2 mₑ. At the edge's own wavevector, the next band of its spin lies 0.12 eV lower. Among the states within 0.1 eV of the edge, that vertical distance falls to zero. The other spin's edge lies about 3.78 eV lower.", "The remaining notes are on the crystal's structure and ground state.", "The lowest calculated mixture of competing phases rests on the fitted energy of W, with which that metal's compounds are usually off by 0.1 eV for each of its atoms, and seldom by over 0.3. Alloys and other metal-rich compounds of W are left out in r²SCAN+U, and one of them might lower the mixture.", "The magnetic order is undecided, since the lowest states are too close to rank with confidence.", "The gap depends on the order: in r²SCAN+U and on the same k-points, another state, with opposed spins and no net moment, has a gap that is 0.06 eV wider."], "on_the_method": {"known_error": "We have no test on magnets or on bands as narrow as its electrons' and holes', whose masses depend strongly on the functional and the U, and whose real carriers often hop as small polarons."}}, "run_times": {"this_property": ["r²SCAN+U single point with band energies, 4 runs (9 atoms, 252 k-points, spin-polarised): from 9 s to 23 s (both of those: bands at 320 k-points) on 16 vCPUs, summing to 57 s.", "BoltzTraP2, band interpolation and Boltzmann transport (9 atoms, 3 bands, 73 irreducible k-points): 3 s on 4 vCPUs (Intel Xeon).", "Together these used 15 vCPU-minutes."]}}